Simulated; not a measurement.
{"formula": "Zn2SnSiAs4", "space_group": "I-42m", "property": "infrared spectrum", "method": {"name": "r²SCAN, from the harmonic vibrations at Γ and the Born charges", "program": "dft", "known_error": "In our tests of r²SCAN on 200 measured infrared and Raman lines of 41 crystals, half of the frequencies were within 1.6% and nine in ten within 7%, soft ones worst, but no intensity was compared with a measurement."}, "notes": ["By symmetry, the optical modes are 2A1 + 2B1, seen in Raman spectra alone; 4B2 + 6E, seen in both Raman and infrared spectra; and A2, seen in neither.", "Only a few kinds of bond are examined in naming a mode's motion, so it may also stretch others.", "The lines are at their harmonic, transverse frequencies. Stability away from Γ wasn't calculated. Intensities are areas, averaged over directions and for a mole of the formula as it's written. A relative one has the largest as 100, and is null where symmetry forbids the line. Brackets give the direction of the field that is absorbed. Only the main shares of the kinetic energy are given.", "The values leave out spin–orbit coupling."], "caution": "The crystal's structure or ground state is in some doubt; see the notes after the results.", "values": {"infrared_active_lines": 10, "strongest_line_cm-1": 357, "its_intensity_km_per_mol": 499, "total_intensity_km_per_mol": 1419, "highest_polar_longitudinal_frequency_cm-1": 413, "lines": [{"frequency_cm-1": 71, "symmetry": "E (⊥ c)", "relative_intensity": 0, "raman_active": true, "kinetic_energy": "As 40%, Zn 29%, Sn 28%"}, {"frequency_cm-1": 86, "symmetry": "B1", "relative_intensity": null, "raman_active": true, "kinetic_energy": "Zn 72%, As 28%"}, {"frequency_cm-1": 101, "symmetry": "B2 (∥ c)", "relative_intensity": 1, "raman_active": true, "kinetic_energy": "Sn 45%, As 42%"}, {"frequency_cm-1": 116, "symmetry": "E (⊥ c)", "relative_intensity": 3, "raman_active": true, "kinetic_energy": "As 46%, Zn 46%"}, {"frequency_cm-1": 189, "symmetry": "A1", "relative_intensity": null, "raman_active": true, "kinetic_energy": "As 100%"}, {"frequency_cm-1": 192, "symmetry": "A2", "relative_intensity": null, "raman_active": false, "kinetic_energy": "As 100%", "motion": "stretches Zn–As"}, {"frequency_cm-1": 194, "symmetry": "E (⊥ c)", "relative_intensity": 29, "raman_active": true, "kinetic_energy": "Sn 33%, Zn 33%, As 28%"}, {"frequency_cm-1": 198, "symmetry": "B2 (∥ c)", "relative_intensity": 34, "raman_active": true, "kinetic_energy": "Zn 73%, As 22%", "motion": "stretches Zn–As"}, {"frequency_cm-1": 218, "symmetry": "A1", "relative_intensity": null, "raman_active": true, "kinetic_energy": "As 100%"}, {"frequency_cm-1": 222, "symmetry": "E (⊥ c)", "relative_intensity": 5, "raman_active": true, "kinetic_energy": "As 60%, Zn 25%", "motion": "stretches Zn–As"}, {"frequency_cm-1": 231, "symmetry": "B2 (∥ c)", "relative_intensity": 18, "raman_active": true, "kinetic_energy": "As 68%, Sn 31%"}, {"frequency_cm-1": 240, "symmetry": "E (⊥ c)", "relative_intensity": 51, "raman_active": true, "kinetic_energy": "As 55%, Zn 44%", "motion": "stretches Zn–As"}, {"frequency_cm-1": 246, "symmetry": "B1", "relative_intensity": null, "raman_active": true, "kinetic_energy": "As 72%, Zn 28%", "motion": "stretches Zn–As"}, {"frequency_cm-1": 357, "symmetry": "E (⊥ c)", "relative_intensity": 100, "raman_active": true, "kinetic_energy": "Si 81%, As 18%", "motion": "stretches Si–As"}, {"frequency_cm-1": 407, "symmetry": "B2 (∥ c)", "relative_intensity": 42, "raman_active": true, "kinetic_energy": "Si 83%, As 16%", "motion": "stretches Si–As"}]}, "structure": {"cell": {"a": 5.702, "c": 11.432}, "sites": [["Zn", "4d", 0, 0.5, 0.25], ["Sn", "2a", 0, 0, 0], ["Si", "2b", 0, 0, 0.5], ["As", "8i", 0.2297, 0.2297, 0.3697]], "relaxed_in": "r²SCAN", "starting_structure": "a calculated one from the Alexandria database"}, "ground_state": {"method": "r²SCAN", "program": "dft", "energy_above_hull_meV_per_atom": 15, "magnetic_order": "none"}, "notes_on_the_results": {"notes": ["The Born charges, as means over directions and each element's atoms, are 1.77 for Zn, 2.48 for Sn, 1.86 for Si and −1.97 for As. A line's dipole needn't follow from the mean Born charges, since their principal values run from −2.40 to −1.67 for As.", "The remaining notes are on the crystal's structure and ground state.", "In r²SCAN, a gap as narrow as this crystal's is often half the real one, or less."]}, "run_times": {"this_property": ["r²SCAN DFPT Γ-point phonons, permittivity and Born charges with their ground state (8 atoms, 200 k-points, further k-points of its own for the field's response): 1.8 min on 16 vCPUs (AMD EPYC)."]}}